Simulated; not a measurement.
{"material": "amorphous SiO₂/largely crystalline HfO₂ with an oxide layer of 50% Ge and 50% Sr", "family": "dipole layers between amorphous silica and largely crystalline hafnia", "design": {"dopant": "Ge", "codopant": "Sr", "share": 50}, "added_cations_1e14_per_cm2": {"Ge": 3.63, "Sr": 3.63}, "method": "Learned potentials made this structure. NEP89 quenched the two films, and PET-MAD relaxed them, and then, with every mass set to 25 u, melted the middle of the stack at 5000 K, held it at 3200 K for 4.5 ps, cooled it to 1400 K in 9 ps and then to 100 K, and relaxed it. r²SCAN at 500 eV (PAW, Γ point, dipole correction) then relaxed it for up to 12 steps, towards 0.12 eV/Å. Atoms tagged 0 stayed where the potentials put them, and those tagged 2 moved as one body. The undoped stacks' and crystalline oxides' values were calculated beforehand in the DFT code, with the same PAW files. A threshold shift is the vacuum step of a blank, which is the same stack with a layer of HfO₂, less this stack's.", "check_against_measurements": "This method missed its check: for six elements, differences between mean shifts were 0.32 V off, where 0.25 was allowed and predicting no change gives 0.44. That supports a large change's direction, and not its size. The other quantities are unchecked. No measured shift was compared for Ge. Measured with Sr alone, in other stacks: the most negative of five caps of unknown dose (Kirsch et al., Applied Physics Letters, 2008), whose shifts were 0.25 to 0.6 V in size (Sivasubramani et al., VLSI Symposium 2007).", "limits": "There is no silicon channel, gate metal or fixed charge, and the layer was put at the interface by hand. The potentials have no explicit long-range electrostatics. PET-MAD's energies favour large dipoles more than r²SCAN's do, so it probably exaggerates differences between layers. The slab's free faces can set its gap. The melt's height is fixed by an assumed volume for each oxide, which the added thickness mostly repeats.", "note": "This is one small glass. Its step scatters from glass to glass by 0.6 to 1.2 V, depending on the layer, so only the mean of many is a prediction. A state's shares are as the DFT code divides it among the atoms, and another division would give other shares.", "zero_of_the_shifts": "The blank only adds HfO₂ to HfO₂, which should shift nothing, yet its vacuum step lies 0.26 ± 0.05 V from that of the stack with no layer, for an unknown cause. So the zero of these shifts is unsure by about that much, and those from the blank were mostly more negative than the measured ones.", "threshold_shift_of_all_cells_V": {"mean": -0.64, "standard_error": 0.074, "cells": 128, "mean_from_the_stack_with_no_layer": -0.375}, "r2SCAN": {"vacuum_step_hafnia_less_silica_eV": -1.367, "slab_gap_eV": 3.361, "highest_filled_state_shares": {"Si": 0.04, "O": 0.95, "Hf": 0.0, "Sr": 0.01, "Ge": 0.0}, "lowest_empty_state_shares": {"Si": 0.0, "O": 0.46, "Hf": 0.46, "Sr": 0.01, "Ge": 0.07}, "threshold_shift_V": 0.12, "largest_force_left_eV_per_angstrom": 0.109, "dopants": {"Ge": {"effective_coordination_number": 3.99, "oxygen_bond_angstrom": 1.751, "share_of_its_oxygens_on_Si": 0.14, "share_of_its_oxygens_on_Hf": 0.71}, "Sr": {"effective_coordination_number": 6.35, "oxygen_bond_angstrom": 2.63, "share_of_its_oxygens_on_Si": 0.52, "share_of_its_oxygens_on_Hf": 0.61}}, "Si_O_Si_bridges": 42, "oxygens_on_one_Si": 12, "O_O_bonds": 0}, "structure_from_the_learned_potentials": {"cell_angstrom": [10.5, 10.5, 29.0], "elements": "Si O O O O O O Si O Si O O Si O Si Si O O O O O O O Si O Si Si Si O Si O O Si O Si O O O Si Si O O O O O O Si Si O O O O O O Si Si O O O O O Si Si O O O O Si O Si O Si Hf O O Hf O O Hf Hf Hf O O Hf O O Hf O O O O O O Hf Hf O O Hf O O O O O O O O Hf O O Hf O O Hf Hf O O Hf O O O O O O Hf O Hf O O O Hf O O O Hf Hf Hf Hf O O O O O Hf Hf Sr O Sr O O Ge O O O O O Ge Ge Sr O Ge Sr O O O", "tags": "11101010101011101001100101010110001111101001011000011100110100110100000121111222111222112121221211121112111222122122121122212111121221212121222211111111111111111111", "positions_angstrom": [[6.168, 7.392, 14.465], [0.818, 9.568, 11.498], [0.965, 5.556, 13.488], [4.388, 4.452, 6.078], [3.6, 2.238, 9.423], [7.135, 4.186, 6.011], [0.973, 2.53, 9.477], [8.097, 5.47, 6.387], [8.109, 0.388, 13.833], [2.338, 1.19, 5.822], [5.942, 1.171, 9.821], [5.652, 2.505, 7.456], [5.449, 7.042, 9.607], [1.465, 5.426, 17.781], [9.041, 3.07, 15.588], [0.326, 8.301, 8.448], [8.663, 9.22, 11.916], [5.387, 7.601, 8.056], [7.51, 8.94, 6.989], [7.281, 2.818, 12.498], [3.273, 8.504, 11.888], [2.685, 3.723, 7.79], [7.8, 0.941, 7.58], [0.706, 3.038, 11.001], [9.202, 10.196, 5.434], [8.366, 3.604, 11.599], [0.176, 9.542, 5.765], [10.482, 5.594, 12.204], [9.549, 5.746, 5.686], [4.402, 1.302, 10.43], [10.342, 7.135, 11.766], [5.148, 8.707, 5.794], [6.307, 1.23, 8.227], [0.181, 9.492, 7.379], [2.323, 9.282, 10.761], [2.26, 1.223, 15.295], [9.698, 8.424, 9.6], [5.473, 8.415, 10.497], [7.356, 5.135, 9.112], [5.132, 10.328, 6.05], [8.97, 4.966, 12.274], [1.743, 5.409, 5.85], [5.978, 4.854, 8.292], [0.772, 4.71, 11.042], [0.517, 6.892, 7.657], [5.108, 4.021, 13.853], [4.947, 8.509, 12.003], [0.481, 6.482, 6.083], [0.49, 7.967, 5.298], [2.345, 2.781, 5.365], [3.814, 0.568, 5.505], [3.346, 0.05, 10.545], [1.767, 8.59, 9.369], [1.67, 2.448, 12.093], [2.765, 4.144, 6.22], [6.256, 7.944, 6.725], [7.743, 3.95, 10.144], [7.013, 6.502, 9.87], [8.501, 5.274, 7.962], [0.001, 0.645, 18.696], [6.557, 0.323, 5.387], [7.849, 10.387, 6.318], [7.546, 9.621, 13.076], [4.516, 8.721, 18.472], [1.267, 0.123, 5.193], [9.646, 2.597, 11.39], [5.297, 0.058, 7.676], [2.272, 2.344, 8.536], [1.971, 1.234, 7.406], [5.749, 4.013, 6.902], [7.004, 6.656, 6.107], [9.963, 8.588, 11.203], [9.957, 2.209, 23.372], [7.181, 0.482, 20.227], [4.271, 5.431, 16.346], [8.443, 4.089, 18.53], [2.015, 0.436, 20.242], [3.559, 3.958, 23.798], [2.117, 7.456, 22.277], [4.708, 5.706, 23.365], [5.899, 4.406, 15.752], [9.43, 4.238, 16.687], [9.299, 5.913, 19.009], [9.955, 5.708, 23.38], [5.957, 5.707, 21.78], [5.999, 0.456, 23.746], [1.016, 2.208, 19.694], [1.996, 4.027, 20.086], [8.808, 7.459, 23.807], [5.232, 1.329, 14.323], [8.811, 0.465, 23.806], [2.166, 9.932, 17.879], [8.808, 3.957, 23.802], [4.706, 9.204, 23.37], [0.857, 0.869, 16.825], [0.707, 9.202, 21.795], [2.03, 2.302, 17.922], [0.922, 9.35, 19.556], [9.615, 1.627, 16.093], [0.75, 3.96, 23.745], [10.031, 3.51, 14.406], [2.32, 7.714, 16.172], [10.025, 3.5, 19.535], [3.235, 9.205, 21.983], [5.356, 7.962, 15.748], [2.173, 4.004, 15.832], [0.611, 5.001, 15.424], [8.486, 2.21, 21.983], [0.751, 0.458, 23.745], [7.372, 7.458, 22.273], [4.02, 6.107, 18.742], [3.559, 7.456, 23.797], [9.958, 9.208, 23.382], [3.096, 4.168, 17.691], [8.486, 9.21, 21.996], [3.231, 5.707, 21.981], [6.285, 9.295, 19.528], [0.714, 2.207, 21.789], [4.718, 3.659, 19.158], [7.272, 9.345, 17.901], [0.705, 5.711, 21.793], [3.238, 2.205, 21.988], [6.0, 3.963, 23.745], [6.072, 2.201, 19.629], [3.56, 0.454, 23.801], [3.99, 7.276, 17.032], [7.44, 3.054, 15.415], [4.54, 2.913, 16.502], [10.228, 6.866, 15.764], [7.373, 0.46, 22.279], [1.592, 7.48, 20.087], [8.484, 5.71, 21.992], [5.999, 7.453, 23.741], [5.709, 5.532, 19.585], [7.37, 3.96, 22.273], [0.672, 5.654, 19.582], [4.706, 2.207, 23.377], [6.754, 7.359, 19.978], [5.96, 2.213, 21.795], [4.534, 0.221, 16.531], [0.749, 7.459, 23.755], [5.96, 9.203, 21.788], [2.121, 3.956, 22.272], [2.122, 0.456, 22.274], [0.119, 1.043, 13.409], [0.017, 8.368, 18.03], [3.372, 4.944, 12.009], [6.802, 5.995, 14.958], [7.337, 2.392, 18.129], [5.674, 2.545, 13.11], [0.358, 9.758, 15.673], [4.35, 6.081, 10.232], [5.957, 9.719, 12.548], [7.435, 8.381, 14.17], [7.141, 4.013, 20.18], [3.936, 1.579, 15.535], [0.662, 8.191, 16.382], [7.19, 0.533, 16.16], [4.795, 0.606, 19.293], [3.849, 10.315, 18.082], [8.217, 7.259, 17.256], [4.594, 2.189, 11.782], [5.221, 7.301, 13.11], [6.737, 5.246, 17.784]]}, "structure_after_r2SCAN": {"cell_angstrom": [10.5, 10.5, 29.0], "elements": "Si O O O O O O Si O Si O O Si O Si Si O O O O O O O Si O Si Si Si O Si O O Si O Si O O O Si Si O O O O O O Si Si O O O O O O Si Si O O O O O Si Si O O O O Si O Si O Si Hf O O Hf O O Hf Hf Hf O O Hf O O Hf O O O O O O Hf Hf O O Hf O O O O O O O O Hf O O Hf O O Hf Hf O O Hf O O O O O O Hf O Hf O O O Hf O O O Hf Hf Hf Hf O O O O O Hf Hf Sr O Sr O O Ge O O O O O Ge Ge Sr O Ge Sr O O O", "tags": "11101010101011101001100101010110001111101001011000011100110100110100000121111222111222112121221211121112111222122122121122212111121221212121222211111111111111111111", "positions_angstrom": [[6.113, 7.326, 14.394], [0.787, 9.551, 11.473], [0.924, 5.446, 13.383], [4.388, 4.452, 6.078], [3.582, 2.26, 9.446], [7.135, 4.186, 6.011], [0.938, 2.499, 9.424], [8.097, 5.47, 6.387], [8.046, 0.364, 13.769], [2.338, 1.19, 5.822], [5.928, 1.158, 9.813], [5.652, 2.505, 7.456], [5.426, 7.012, 9.594], [1.287, 5.298, 17.608], [8.904, 2.977, 15.432], [0.326, 8.301, 8.448], [8.636, 9.163, 11.906], [5.387, 7.601, 8.056], [7.51, 8.94, 6.989], [7.241, 2.765, 12.427], [3.245, 8.516, 11.874], [2.685, 3.723, 7.79], [7.8, 0.941, 7.58], [0.645, 3.031, 10.926], [9.202, 10.196, 5.434], [8.329, 3.559, 11.548], [0.176, 9.542, 5.765], [10.427, 5.557, 12.118], [9.549, 5.746, 5.686], [4.382, 1.268, 10.402], [10.323, 7.111, 11.732], [5.148, 8.707, 5.794], [6.307, 1.23, 8.227], [0.181, 9.492, 7.379], [2.297, 9.269, 10.741], [2.154, 1.123, 15.151], [9.679, 8.428, 9.577], [5.429, 8.396, 10.461], [7.354, 5.128, 9.107], [5.132, 10.328, 6.05], [8.914, 4.935, 12.213], [1.743, 5.409, 5.85], [5.978, 4.854, 8.292], [0.666, 4.697, 10.912], [0.517, 6.892, 7.657], [5.04, 3.954, 13.761], [4.911, 8.472, 11.964], [0.481, 6.482, 6.083], [0.49, 7.967, 5.298], [2.345, 2.781, 5.365], [3.814, 0.568, 5.505], [3.312, 0.028, 10.472], [1.755, 8.565, 9.357], [1.636, 2.503, 12.028], [2.765, 4.144, 6.22], [6.256, 7.944, 6.725], [7.715, 3.906, 10.093], [6.992, 6.479, 9.883], [8.501, 5.274, 7.962], [-0.162, 0.535, 18.52], [6.557, 0.323, 5.387], [7.849, 10.387, 6.318], [7.503, 9.574, 13.043], [4.34, 8.597, 18.332], [1.267, 0.123, 5.193], [9.603, 2.554, 11.321], [5.297, 0.058, 7.676], [2.272, 2.344, 8.536], [1.971, 1.234, 7.406], [5.749, 4.013, 6.902], [7.004, 6.656, 6.107], [9.939, 8.564, 11.179], [9.742, 2.074, 23.208], [6.996, 0.357, 20.064], [4.128, 5.337, 16.192], [8.28, 3.971, 18.379], [1.82, 0.289, 20.078], [3.344, 3.823, 23.635], [1.901, 7.322, 22.113], [4.492, 5.571, 23.201], [5.79, 4.336, 15.672], [9.262, 4.152, 16.534], [9.123, 5.795, 18.856], [9.74, 5.573, 23.217], [5.742, 5.572, 21.616], [5.784, 0.321, 23.582], [0.849, 2.072, 19.533], [1.821, 3.897, 19.925], [8.592, 7.325, 23.644], [5.17, 1.246, 14.261], [8.595, 0.33, 23.643], [1.998, 9.792, 17.725], [8.593, 3.822, 23.638], [4.49, 9.069, 23.207], [0.726, 0.758, 16.664], [0.491, 9.067, 21.632], [1.895, 2.174, 17.78], [0.717, 9.215, 19.374], [9.499, 1.56, 15.978], [0.535, 3.825, 23.581], [9.912, 3.4, 14.26], [2.178, 7.604, 15.966], [9.866, 3.378, 19.358], [3.019, 9.07, 21.819], [5.254, 7.858, 15.662], [2.052, 3.879, 15.68], [0.489, 4.888, 15.301], [8.271, 2.075, 21.819], [0.535, 0.324, 23.582], [7.157, 7.324, 22.11], [3.854, 5.989, 18.575], [3.343, 7.322, 23.634], [9.742, 9.073, 23.219], [2.942, 4.054, 17.546], [8.27, 9.076, 21.832], [3.016, 5.572, 21.818], [6.109, 9.163, 19.371], [0.498, 2.072, 21.626], [4.549, 3.546, 19.014], [7.121, 9.204, 17.772], [0.49, 5.576, 21.63], [3.022, 2.071, 21.825], [5.784, 3.828, 23.582], [5.898, 2.074, 19.47], [3.344, 0.32, 23.638], [3.829, 7.174, 16.87], [7.303, 2.956, 15.268], [4.418, 2.816, 16.395], [10.084, 6.76, 15.557], [7.158, 0.325, 22.115], [1.391, 7.351, 19.917], [8.269, 5.575, 21.829], [5.783, 7.318, 23.578], [5.527, 5.41, 19.437], [7.155, 3.825, 22.11], [0.495, 5.516, 19.416], [4.49, 2.072, 23.214], [6.564, 7.228, 19.837], [5.744, 2.078, 21.631], [4.393, 0.108, 16.411], [0.534, 7.324, 23.591], [5.744, 9.068, 21.625], [1.906, 3.821, 22.109], [1.907, 0.321, 22.111], [0.089, 1.002, 13.305], [-0.128, 8.267, 17.806], [3.309, 4.771, 11.928], [6.735, 5.921, 14.88], [7.162, 2.273, 17.97], [5.657, 2.473, 13.078], [0.244, 9.674, 15.474], [4.324, 6.057, 10.219], [5.924, 9.674, 12.51], [7.37, 8.349, 14.161], [6.966, 3.884, 20.017], [3.828, 1.482, 15.419], [0.518, 8.092, 16.156], [7.088, 0.435, 16.076], [4.612, 0.487, 19.153], [3.674, 10.194, 17.94], [8.094, 7.139, 17.07], [4.551, 2.108, 11.776], [5.198, 7.245, 13.032], [6.574, 5.126, 17.638]]}, "run_times": ["melt and quench of 2 cells with the learned potential PET-MAD, 64 runs (164 atoms): 3,518 to 6,139 s each on 4 vCPUs (AMD EPYC).", "r²SCAN relaxation, 128 runs (164 atoms): 112 to 991 s each on 16 vCPUs (AMD EPYC, Intel Xeon).", "HSE06 single point, 4 runs (164 atoms): 433 to 729 s each on 16 vCPUs (AMD EPYC, Intel Xeon)."]}